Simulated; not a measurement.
{"formula": "Ba3CaPt", "space_group": "Pm-3m", "property": "relaxed structure and formation energy", "method": {"name": "r²SCAN", "program": "our DFT code", "known_error": "On alloys and other crystals with few anions or none in our tests, it missed measured formation enthalpies by 0.05 eV per atom and volumes by 1.5% on average. Its competing phases and elements may have used any of our builds. Put on one zero, their energies agreed within 0.13 meV per atom in nine of ten, but about one magnetic run in fifty ended in another state."}, "notes": ["A learned potential took the relaxation's first steps, and DFT finished it. No distortion of lower symmetry was looked for, except any that an order of spins or orbitals brings, so the crystal may be unstable against one.", "The values with spin–orbit coupling rest on a further run, with no atom moved. All the others leave it out. In our tests on six compounds, our DFT code and VASP differed by 0.01 eV per atom on average in the coupling's effect on the formation energy.", "The hull is built from a list of measured and predicted phases of these elements, in the same method. Most of those were relaxed by a learned potential and then loosely by DFT, which in a few left the potential's cell as it was.", "In our tests the cohesive energies of 22 transition metals missed by 0.4 eV per atom on average, and a compound carries its elements' errors in proportion.", "The states at the Fermi level are averaged over about 0.1 eV.", "The formation energy is relative to bcc Ba, fcc Ca and fcc Pt.", "Our list of phases has no other structure of this formula, so none was compared."], "structure": {"cell": {"a": 6.285}, "sites": [["Ba", "3c", 0, 0.5, 0.5], ["Ca", "1a", 0, 0, 0], ["Pt", "1b", 0.5, 0.5, 0.5]], "relaxed_in": "r²SCAN", "before_relaxation": {"source": "a calculated one from the Alexandria database", "space_group": "Pm-3m", "cell": {"a": 6.308}, "sites": [["Ba", "3c", 0, 0.5, 0.5], ["Ca", "1a", 0, 0, 0], ["Pt", "1b", 0.5, 0.5, 0.5]]}}, "values": {"formation_energy_eV_per_atom": -0.422, "energy_above_hull_meV_per_atom": 62, "cohesive_energy_eV_per_atom": 3.2, "band_gap_eV": 0.0, "states_at_fermi_level_per_eV_per_atom": 0.64, "unenhanced_sommerfeld_coefficient_mJ_per_K2_per_mol_of_atoms": 1.51, "density_g_per_cm3": 4.33, "volume_Å3_per_atom": 49.65, "magnetic_order": "none", "formation_energy_with_spin_orbit_eV_per_atom": -0.393, "band_gap_with_spin_orbit_eV": 0.0, "states_at_fermi_level_with_spin_orbit_per_eV_per_atom": 0.67, "dimensions_of_bonding": 3, "is_polar": false, "nearest_neighbours_Å": {"Ba–Pt": 3.14, "Ba–Ca": 4.44}, "neighbours": {"Ba": "2 Pt at 3.14 Å (180° apart), 8 Ba at 4.44 Å and 4 Ca at 4.44 Å", "Ca": "12 Ba at 4.44 Å [cuboctahedron]", "Pt": "6 Ba at 3.14 Å [octahedron]"}, "energy_above_that_mixture_meV_per_atom": 62}, "notes_on_the_results": {"notes": ["No lower state came from starting with parallel or opposed spins."]}, "run_times": {"relaxation_and_ground_state": ["The learned potential PET-MAD, first guess at the structure, which DFT may not use (5 atoms): 11 s on 4 vCPUs (Intel Xeon).", "Our DFT code, r²SCAN single point, 6 runs: from 6 s (5 atoms, 128 k-points, light settings) to 34 s (10 atoms, 64 k-points, spin-polarised, light settings) on 4 vCPUs (Intel Xeon), summing to 99 s.", "Our DFT code, r²SCAN relaxation, 2 runs (5 atoms): 13 s (256 k-points, 4 steps) and 17 s (500 k-points, 3 steps) on 4 vCPUs (Intel Xeon).", "Our DFT code, r²SCAN single point with band energies (5 atoms, 256 k-points, bands at 44 k-points): 14 s on 4 vCPUs (Intel Xeon).", "Our DFT code, r²SCAN single point with density of states (5 atoms, 5×5×5 k-mesh, 10×10×10 k-mesh for the density of states): 18 s on 4 vCPUs (Intel Xeon).", "Our DFT code, r²SCAN+SOC single point with density of states (5 atoms, 5×5×5 k-mesh, 10×10×10 k-mesh for the density of states): 15 s on 16 vCPUs (Intel Xeon).", "Together these used 15 vCPU-minutes."]}}